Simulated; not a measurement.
{"formula": "Cs2NiFeS4", "space_group": "Fddd", "property": "effective masses", "method": {"name": "r²SCAN+rVV10 without spin–orbit coupling or phonons, as the bare bands' conductivity masses, averaged over each edge's carriers at 300 K", "program": "The DFT code and BoltzTraP2 26.3.1", "known_error": "We have no test on magnets, whose masses depend strongly on the functional."}, "notes": ["A carrier's mass is the harmonic mean over directions.", "The distance to the next band is the least at one k-point, among the states within 0.1 eV of the edge.", "The moments are held in their order, which a real crystal may have lost at 300 K. Another order, even of nearly the same energy, can halve or double a heavy mass.", "Values are capped at 50 mₑ. A heavier mass is only rough, and the interpolation's noise can make it far too light.", "Coordinates of k are in the reciprocal axes of the conventional cell.", "The remaining notes are on the crystal's structure and ground state.", "r²SCAN's large moments can open a gap in a chalcogenide or pnictide of Fe, Co or Ni that is really a metal, as FeSe is, though a real gap may also be over twice as wide.", "r²SCAN+rVV10 can choose the wrong magnetic order, or give one to a crystal that really has none."], "caution": "Some of these results are doubtful; see the notes after them.", "structure": {"origin_choice": 2, "cell": {"a": 5.516, "b": 13.582, "c": 24.091}, "sites": [["Cs", "16g", 0.125, 0.125, 0.3023], ["Ni", "8a", 0.125, 0.125, 0.125], ["Fe", "8b", 0.125, 0.125, 0.625], ["S", "32h", 0.1274, 0.2853, 0.8247]], "relaxed_in": "r²SCAN+rVV10", "starting_structure": "a calculated one from the Alexandria database"}, "values": {"electron_mass_mₑ": 2.1, "electron_masses_by_direction_mₑ": {"along a": 0.96, "along b": 2.9, "along c": "over 50"}, "electron_density_of_states_mass_mₑ": 5.8, "effective_density_of_conduction_states_at_300_K_per_cm3": 3.5e+20, "conduction_bottom_at": "near k = (0.45, 0, 0)", "distance_to_the_next_conduction_band_of_its_spin_eV": 0.1, "hole_mass_mₑ": 1.1, "hole_masses_by_direction_mₑ": {"along a": 0.36, "along b": 36, "along c": "over 50"}, "hole_density_of_states_mass_mₑ": 5.6, "effective_density_of_valence_states_at_300_K_per_cm3": 3.3e+20, "valence_top_at": "zone-boundary point k = (0.5, 0.5, 0.5)", "distance_to_the_next_valence_band_of_its_spin_eV": 0.0}, "ground_state": {"method": "r²SCAN+rVV10", "program": "dft", "energy_above_hull_meV_per_atom": 48, "magnetic_order": "antiferromagnetic"}, "notes_on_the_results": {"notes": ["Electrons, whose edge lies at a point near k = (0.45, 0, 0): 0.96 mₑ along a, 2.85 along b and 63 along c, with a harmonic mean of 2.13. Their density-of-states mass, with all bands and valleys, is 5.75 mₑ. At the edge's own wavevector, the next band of its spin lies 0.23 eV higher. Among the states within 0.1 eV of the edge, that vertical distance falls to about 0.10 eV.", "Holes, whose edge lies at the zone-boundary point k = (0.5, 0.5, 0.5): 0.36 mₑ along a, 36.3 along b and over 59 along c, with a harmonic mean of 1.06. Their density-of-states mass, with all bands and valleys, is 5.58 mₑ. At the edge's own wavevector, the next band of its spin lies 0.11 eV lower. Among the states within 0.1 eV of the edge, that vertical distance falls to zero.", "HSE06 puts the valence top near k = (0.45, 0, 0), so the holes' masses may differ from these.", "The gap of these bands, 0.66 eV, is well under HSE06's, 1.65, but HSE06 can overstate the gaps of such compounds, so either may be the nearer."]}, "run_times": {"this_property": ["r²SCAN+rVV10 single point with band energies, 7 runs (16 atoms, 80 k-points, spin-polarised): from 35 s (bands at 2 k-points) to 2.1 min (bands at 217 k-points) on 16 vCPUs (Intel Xeon), summing to 9.8 min.", "BoltzTraP2, band interpolation and Boltzmann transport (16 atoms, 18 bands, 583 irreducible k-points): 25 s on 4 vCPUs (AMD EPYC).", "Together these used 2.6 vCPU-hours."]}}